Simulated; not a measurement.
{"formula": "InGa2Te3", "space_group": "C2/m", "property": "infrared spectrum", "method": {"name": "r²SCAN+rVV10, from the harmonic vibrations at Γ and the Born charges, with the response to a field in r²SCAN", "program": "dft", "known_error": "In our tests of r²SCAN on 200 measured infrared and Raman lines of 41 crystals, half of the frequencies were within 1.6% and nine in ten within 7%, soft ones worst, but no intensity was compared with a measurement."}, "notes": ["By symmetry, the optical modes are 12Ag + 6Bg, seen in Raman spectra alone; and 5Au + 10Bu, seen in infrared spectra alone.", "Only a few kinds of bond are examined in naming a mode's motion, so it may also stretch others.", "The lines are at their harmonic, transverse frequencies. Stability away from Γ wasn't calculated. Intensities are areas, averaged over directions and for a mole of the formula as it's written. A relative one has the largest as 100, and is null where symmetry forbids the line. Brackets give the direction of the field that is absorbed. Only the main shares of the kinetic energy are given.", "The values leave out spin–orbit coupling.", "The remaining notes are on the crystal's structure and ground state.", "The gap in r²SCAN+rVV10 is typically 20 to 30% too narrow, by our tests."], "caution": "Some of these results are doubtful; see the notes after them.", "values": {"infrared_active_lines": 15, "strongest_line_cm-1": 170, "its_intensity_km_per_mol": 140, "total_intensity_km_per_mol": 644, "highest_polar_longitudinal_frequency_cm-1": 242, "lines": [{"frequency_cm-1": 34, "symmetry": "Ag", "relative_intensity": null, "raman_active": true, "kinetic_energy": "Te 54%, In 28%, Ga 17%"}, {"frequency_cm-1": 36, "symmetry": "Bg", "relative_intensity": null, "raman_active": true, "kinetic_energy": "Te 57%, In 29%"}, {"frequency_cm-1": 38, "symmetry": "Bu (⊥ b)", "relative_intensity": 0, "raman_active": false, "kinetic_energy": "Te 58%, Ga 26%, In 16%"}, {"frequency_cm-1": 47, "symmetry": "Ag", "relative_intensity": null, "raman_active": true, "kinetic_energy": "Te 64%, In 26%"}, {"frequency_cm-1": 49, "symmetry": "Au (∥ b)", "relative_intensity": 0, "raman_active": false, "kinetic_energy": "Te 58%, Ga 23%, In 18%"}, {"frequency_cm-1": 50, "symmetry": "Bg", "relative_intensity": null, "raman_active": true, "kinetic_energy": "Te 56%, Ga 24%, In 20%"}, {"frequency_cm-1": 59, "symmetry": "Au (∥ b)", "relative_intensity": 0, "raman_active": false, "kinetic_energy": "Te 57%, Ga 26%, In 17%"}, {"frequency_cm-1": 63, "symmetry": "Bg", "relative_intensity": null, "raman_active": true, "kinetic_energy": "Te 64%, Ga 33%"}, {"frequency_cm-1": 64, "symmetry": "Ag", "relative_intensity": null, "raman_active": true, "kinetic_energy": "Te 69%, Ga 28%"}, {"frequency_cm-1": 67, "symmetry": "Ag", "relative_intensity": null, "raman_active": true, "kinetic_energy": "Te 52%, In 25%, Ga 23%"}, {"frequency_cm-1": 81, "symmetry": "Bu (⊥ b)", "relative_intensity": 3, "raman_active": false, "kinetic_energy": "Te 71%, In 19%"}, {"frequency_cm-1": 90, "symmetry": "Bu (⊥ b)", "relative_intensity": 2, "raman_active": false, "kinetic_energy": "Te 59%, Ga 40%"}, {"frequency_cm-1": 106, "symmetry": "Ag", "relative_intensity": null, "raman_active": true, "kinetic_energy": "Te 91%"}, {"frequency_cm-1": 109, "symmetry": "Bu (⊥ b)", "relative_intensity": 2, "raman_active": false, "kinetic_energy": "Te 90%"}, {"frequency_cm-1": 113, "symmetry": "Ag", "relative_intensity": null, "raman_active": true, "kinetic_energy": "Te 96%"}, {"frequency_cm-1": 137, "symmetry": "Bu (⊥ b)", "relative_intensity": 83, "raman_active": false, "kinetic_energy": "Te 50%, Ga 46%"}, {"frequency_cm-1": 138, "symmetry": "Ag", "relative_intensity": null, "raman_active": true, "kinetic_energy": "Te 65%, In 25%"}, {"frequency_cm-1": 141, "symmetry": "Bg", "relative_intensity": null, "raman_active": true, "kinetic_energy": "Te 52%, In 46%", "motion": "stretches In–Te"}, {"frequency_cm-1": 141, "symmetry": "Au (∥ b)", "relative_intensity": 42, "raman_active": false, "kinetic_energy": "Te 53%, In 47%", "motion": "stretches In–Te"}, {"frequency_cm-1": 145, "symmetry": "Bu (⊥ b)", "relative_intensity": 19, "raman_active": false, "kinetic_energy": "Te 50%, In 31%, Ga 18%"}, {"frequency_cm-1": 158, "symmetry": "Bg", "relative_intensity": null, "raman_active": true, "kinetic_energy": "Ga 65%, Te 35%", "motion": "stretches Ga–Te"}, {"frequency_cm-1": 161, "symmetry": "Ag", "relative_intensity": null, "raman_active": true, "kinetic_energy": "Te 42%, In 41%, Ga 17%", "motion": "stretches In–Te"}, {"frequency_cm-1": 164, "symmetry": "Au (∥ b)", "relative_intensity": 77, "raman_active": false, "kinetic_energy": "Ga 64%, Te 36%", "motion": "stretches Ga–Te"}, {"frequency_cm-1": 170, "symmetry": "Au (∥ b)", "relative_intensity": 100, "raman_active": false, "kinetic_energy": "Ga 64%, Te 36%", "motion": "stretches Ga–Te"}, {"frequency_cm-1": 171, "symmetry": "Bu (⊥ b)", "relative_intensity": 72, "raman_active": false, "kinetic_energy": "In 50%, Te 39%", "motion": "stretches In–Te"}, {"frequency_cm-1": 171, "symmetry": "Bg", "relative_intensity": null, "raman_active": true, "kinetic_energy": "Ga 63%, Te 37%", "motion": "stretches Ga–Te"}, {"frequency_cm-1": 191, "symmetry": "Ag", "relative_intensity": null, "raman_active": true, "kinetic_energy": "Ga 52%, Te 28%, In 20%", "motion": "stretches Ga–Te"}, {"frequency_cm-1": 195, "symmetry": "Bu (⊥ b)", "relative_intensity": 28, "raman_active": false, "kinetic_energy": "Ga 51%, Te 32%, In 17%", "motion": "stretches Ga–Te"}, {"frequency_cm-1": 204, "symmetry": "Bu (⊥ b)", "relative_intensity": 24, "raman_active": false, "kinetic_energy": "Ga 75%, Te 23%", "motion": "stretches Ga–Te"}, {"frequency_cm-1": 209, "symmetry": "Ag", "relative_intensity": null, "raman_active": true, "kinetic_energy": "Ga 74%, Te 25%", "motion": "stretches Ga–Te"}, {"frequency_cm-1": 241, "symmetry": "Bu (⊥ b)", "relative_intensity": 8, "raman_active": false, "kinetic_energy": "Ga 72%, In 19%", "motion": "stretches Ga–Te"}, {"frequency_cm-1": 245, "symmetry": "Ag", "relative_intensity": null, "raman_active": true, "kinetic_energy": "Ga 65%, In 24%"}, {"frequency_cm-1": 267, "symmetry": "Ag", "relative_intensity": null, "raman_active": true, "kinetic_energy": "Ga 95%"}]}, "structure": {"cell": {"a": 17.896, "b": 4.152, "c": 10.808, "beta": 105.94}, "sites": [["In", "4i", 0.1398, 0, 0.4216], ["Ga", "4i", 0.243, 0, 0.2928], ["Ga", "4i", 0.4387, 0, 0.9159], ["Te", "4i", 0.1509, 0, 0.0534], ["Te", "4i", 0.1604, 0, 0.6903], ["Te", "4i", 0.4665, 0, 0.6842]], "relaxed_in": "r²SCAN+rVV10", "starting_structure": "a calculated one, made by putting other elements into a structure from the Materials Project or the Crystallography Open Database and relaxing it with the learned potential PET-OMat"}, "ground_state": {"method": "r²SCAN+rVV10", "program": "dft", "energy_above_hull_meV_per_atom": 18, "magnetic_order": "none"}, "notes_on_the_results": {"notes": ["The second strongest line, at 137 cm⁻¹, is 83% as strong as the strongest, so a small error could make them change places.", "The Born charges, as means over directions and each element's atoms, are 1.94 for In, 1.72 for Ga and −1.79 for Te. A line's dipole needn't follow from the mean Born charges, since their principal values run from 0.92 to 2.58 for In, from 0.76 to 2.32 for Ga and from −2.49 to −0.78 for Te."]}, "run_times": {"this_property": ["r²SCAN+rVV10 finite-difference Γ-point phonons with their ground state (12 atoms, 60 k-points): 1.8 min on 16 vCPUs (AMD EPYC).", "r²SCAN DFPT permittivity and Born charges with their ground state (12 atoms, 60 k-points, further k-points of its own for the field's response): 93 s on 16 vCPUs (AMD EPYC).", "Together these used 53 vCPU-minutes."]}}